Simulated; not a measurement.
{"property": "binding energies and charge levels of a defect pair", "host": "bulk hexagonal BN", "formula": "BN", "space_group": "P6_3/mmc", "defect": "Mg on a site of B next to Mg on a site of B", "symbol": "Mg_B–Mg_B", "method": "The defects' values and the gaps are calculated by DFT, and not measured. The main ones are the hybrid HSE06's, with PBE0's and r²SCAN's beside them where those were obtained. The program is the DFT code, a plane-wave PAW code, at 420 eV, with one mean-value k-point in each supercell. In every functional the cell is held at the measured lattice, and the host's sites and the distances between them are r²SCAN's. At each charge r²SCAN relaxed many starts in the small cell (sites, bonds made or broken, spins and random moves), and the best of those in the main cell. HSE06 then relaxed the best few at the charges that might be stable, with further starts where a carrier might settle on one atom. PBE0, whose gap is wider, relaxed HSE06's lowest states again. Charged cells have Kumagai and Oba's correction (Phys. Rev. B 89, 195205), by our own code, with the static permittivity. Band edges are the perfect crystal's in the same functional, a hybrid's from a coarse mesh plus r²SCAN's change to a fine one, and they aren't shifted to the measured gap. As a check of the size, r²SCAN's lowest structures were relaxed again in the large cell. There is no spin–orbit coupling, dispersion term or vibrational energy. Each run's spin is collinear and fixed. Open shells with no net spin were tried only on dangling bonds in a covalent crystal, or where some moments had turned over by themselves. Holes on separate anions were mostly tried only with parallel spins, so their net spin is undecided.", "known_error": "Against 60 measured levels of pairs, most of them in Si and none a deep one in an oxide, this method's HSE06 missed by 0.09 eV on average and by at most 0.42, so close levels or spins may be in the wrong order, and 14 of the 60 came out metastable or at or beyond a band's edge. Against 18 measured binding energies HSE06 missed by 0.21 eV on average and by at most 0.74, nearly always binding too strongly. Other functionals' values weren't checked against measurements. Levels in wide-gap oxides and nitrides are probably less sure, since they move with the share of exact exchange. The large cell moved about 95% of r²SCAN's levels and bindings by 0.09 eV or less, though it tends to move a layered host's further. Searching 61 defects again, with three times the random moves, found a lower state in HSE06 for 5 of them, by 0.2 to 0.5 eV, and at 7 of 183 stable charges.", "definitions": "The two parts are nearest neighbours of their kinds of site, and an interstitial lies beside its partner or on an atom beside it. A binding energy is the separate parts' energy less the pair's, so it's positive where they attract. At a fixed charge the parts share it in the cheapest way that their counted states allow, which may leave a hole (h⁺) or an electron (e⁻) to the crystal. At a given Fermi level each has its own stable charge, and electrons come and go at that level. A neutral defect is the lowest of its neutral state and its charged ones with their carriers given to the crystal, at the band's edge or self-trapped. Each charge has the lowest sites, shape and spin that were found for it, so a level may join states on unlike sites. Levels are thermodynamic. Stable charges, structures and unlabelled values are HSE06's. A level at or just beyond an edge is of a localised state, and may lie inside the real gap, above all where HSE06's is too narrow. Another functional's values are for the same charges, from its own valence band, and may lie outside its own gap. They're left out where no such state was obtained in it, or its lowest isn't counted. A state isn't counted if a carrier has over 30% of its weight spread on the far half of the atoms, so shallow, hydrogen-like levels are missing, and such a donor or acceptor shows as charged across the gap. Nor is one in which the host breaks down at an extreme charge, by joining its anions with more holes than the parts bring or by further atoms leaving their sites, though most that have a milder charge's shape do count, as do most pairs with v_O at +2. Such states weren't searched in full. A state's energy is its cell's less the perfect cell's, with its electrons exchanged at the valence band's top and no reservoir for its atoms. Its nearest atoms are in Å from its middle. An atom's moment is the spin in its share of the cell, which can be a neighbour's dangling bond's. A small v is a vacancy.", "notes_with_values_in_HSE06_unless_they_name_another_method": ["Some of these results are doubtful; see the notes after them."], "band_gap_eV": {"HSE06": 5.55, "PBE0": 6.3, "r2SCAN": 4.79}, "binding_energies": {"at_fixed_charge": [{"reaction": "Mg_B(+1) + Mg_B(+1) → Mg_B–Mg_B(+2)", "doubt": "Undecided, since in HSE06 it would move by +1.2 eV with the rearranged states that aren't counted.", "binding_eV": {"HSE06": 1.95, "PBE0": 1.98, "r2SCAN": 1.42, "r2SCAN_in_the_large_cell": 1.31}}, {"reaction": "Mg_B(0) + Mg_B(+1) → Mg_B–Mg_B(+1)", "binding_eV": {"HSE06": 2.91, "PBE0": 2.93, "r2SCAN": 2.43, "r2SCAN_in_the_large_cell": 2.38}}, {"reaction": "Mg_B(0) + Mg_B(0) → Mg_B–Mg_B(0)", "binding_eV": {"HSE06": 2.84, "PBE0": 2.85, "r2SCAN": 2.39, "r2SCAN_in_the_large_cell": 2.32}}, {"reaction": "Mg_B(-1) + Mg_B(-1) → Mg_B–Mg_B(-2)", "binding_eV": {"HSE06": 0.55, "PBE0": 0.54, "r2SCAN": 0.53, "r2SCAN_in_the_large_cell": 0.55}}], "by_fermi_level_in_HSE06": [{"fermi_level": "the valence band's top", "reaction": "Mg_B(+1) + Mg_B(+1) → Mg_B–Mg_B(+2)", "doubt": "Undecided, since in HSE06 it would move by +1.5 eV with the rearranged states that aren't counted.", "binding_eV": {"HSE06": 1.95}}, {"fermi_level": "mid-gap", "reaction": "Mg_B(-1) + Mg_B(-1) → Mg_B–Mg_B(0) + 2 e⁻", "binding_eV": {"HSE06": 0.99}}, {"fermi_level": "the conduction band's bottom", "reaction": "Mg_B(-1) + Mg_B(-1) → Mg_B–Mg_B(-2)", "binding_eV": {"HSE06": 0.55}}], "between_neutral_defects_in_HSE06": {"binding_eV": {"HSE06": 2.84}, "with_their_carriers_in_the_crystal": []}}, "stable_charges_in_HSE06": [2, 1, 0, -2], "charge_transition_levels": [{"transition": "(+2/+1)", "above_valence_band_eV": {"HSE06": 0.03, "PBE0": 0.4, "r2SCAN": -0.44, "r2SCAN_in_the_large_cell": -0.46}, "below_conduction_band_in_HSE06_eV": 5.52}, {"transition": "(+1/0)", "above_valence_band_eV": {"HSE06": 1.05, "PBE0": 1.42, "r2SCAN": 0.61, "r2SCAN_in_the_large_cell": 0.66}, "below_conduction_band_in_HSE06_eV": 4.5}, {"transition": "(0/-2)", "above_valence_band_eV": {"HSE06": 3.0, "PBE0": 3.37, "r2SCAN": 2.46, "r2SCAN_in_the_large_cell": 2.5}, "below_conduction_band_in_HSE06_eV": 2.55}], "levels_of_metastable_charges_between": [{"transition": "(0/-1)", "above_valence_band_eV": {"HSE06": 3.06, "r2SCAN": 2.36}, "below_conduction_band_in_HSE06_eV": 2.5}, {"transition": "(-1/-2)", "above_valence_band_eV": {"HSE06": 2.94, "r2SCAN": 2.55}, "below_conduction_band_in_HSE06_eV": 2.61}], "parts_alone": {"Mg_B": {"stable_charges_in_HSE06": [1, 0, -1], "charge_transition_levels": [{"transition": "(+1/0)", "above_valence_band_eV": {"HSE06": 0.98, "PBE0": 1.35, "r2SCAN": 0.57, "r2SCAN_in_the_large_cell": 0.61}, "below_conduction_band_in_HSE06_eV": 4.57}, {"transition": "(0/-1)", "above_valence_band_eV": {"HSE06": 1.85, "PBE0": 2.22, "r2SCAN": 1.53, "r2SCAN_in_the_large_cell": 1.61}, "below_conduction_band_in_HSE06_eV": 3.7}]}}, "states": [{"method": "HSE06", "charge": 3, "stable_for_fermi_levels_eV": null, "net_spin_μB": 3, "structure": "One Mg lies between the sites, with 4 N at 2.02 to 2.26 Å and 1 B at 2.57 Å. One Mg lies between the sites, with 6 N at 2.04 to 2.47 Å and 4 B at 2.35 to 2.53 Å. A 3-fold site of B is empty, 1.25 Å from the Mg and 2.03 Å from the Mg. Those two atoms are 2.89 Å apart. Of the host's other atoms, these have drawn together: N–N from 2.50 to 1.39 Å. Its largest moments, in μB, are 0.72 on N, 0.69 on N, 0.41 on N and 0.40 on N.", "energy_eV": {"HSE06": -3527.064}, "of_which_Kumagai_Oba_correction_eV": 3.259}, {"method": "HSE06", "charge": 2, "stable_for_fermi_levels_eV": [0.0, 0.03], "net_spin_μB": 2, "structure": "One Mg lies between the sites, with 4 N at 1.99 to 2.47 Å, 1 Mg at 2.55 Å and 1 B at 2.58 Å. One Mg lies between the sites, with 5 N at 2.02 to 2.53 Å, 3 B at 2.54 to 2.63 Å and 1 Mg at 2.55 Å. A 3-fold site of B is empty, 1.29 Å from the Mg and 1.36 Å from the Mg. Those two atoms are 2.55 Å apart. Of the host's other atoms, these have drawn together: N–N from 2.50 to 1.39 Å. Its largest moments, in μB, are 0.77 on N, 0.46 on N and 0.35 on N.", "energy_eV": {"HSE06": -3528.094}, "of_which_Kumagai_Oba_correction_eV": 1.554, "nearest_atoms": ["Mg -0.12 -0.03 -1.26", "Mg 0.29 0.21 1.24", "N -1.38 -0.77 0.14", "N 1.25 -0.92 -0.13", "N 0.17 2.06 0.03", "N 2.53 1.08 0.46", "N 0.78 3.31 0.02"], "next_state_found": {"method": "HSE06", "higher_by_eV": {"HSE06": 0.22}, "net_spin_μB": 2, "structure": "One Mg lies between the sites, with 4 N at 1.98 to 2.45 Å and 1 Mg at 2.54 Å. One Mg lies between the sites, with 4 N at 2.01 to 2.23 Å, 1 Mg at 2.54 Å and 1 B at 2.55 Å. A 3-fold site of B is empty, 1.29 Å from the Mg and 1.31 Å from the Mg. Those two atoms are 2.54 Å apart. Of the host's other atoms, these have drawn together: N–N from 2.50 to 1.39 Å. Its largest moments, in μB, are 0.78 on N, 0.46 on N and 0.35 on N."}}, {"method": "HSE06", "charge": 1, "stable_for_fermi_levels_eV": [0.03, 1.05], "net_spin_μB": 1, "structure": "One Mg lies between the sites, with 4 N at 1.99 to 2.19 Å. One Mg lies between the sites, with 5 N at 2.06 to 2.50 Å, 3 B at 2.41 to 2.60 Å and 1 Mg at 2.62 Å. A 3-fold site of B is empty, 1.17 Å from the Mg and 1.78 Å from the Mg. Those two atoms are 2.62 Å apart. Of the host's other atoms, these have drawn together: N–N from 2.50 to 1.53 Å. Its largest moments, in μB, are 0.74 on N.", "energy_eV": {"HSE06": -3528.062}, "of_which_Kumagai_Oba_correction_eV": 0.439, "nearest_atoms": ["Mg -0.20 -0.04 -1.20", "Mg 0.54 0.39 1.28", "N -1.57 -1.00 -0.12", "N 1.10 -1.09 -0.07", "N -0.02 1.80 -0.12", "N 2.41 0.90 0.39"], "next_state_found": {"method": "HSE06", "higher_by_eV": {"HSE06": 0.16}, "net_spin_μB": 1, "structure": "One Mg lies between the sites, with 6 N at 2.06 to 2.65 Å, 3 B at 2.38 to 2.58 Å and 1 Mg at 2.67 Å. One Mg lies between the sites, with 4 N at 1.97 to 2.20 Å. A 3-fold site of B is empty, 1.86 Å from the Mg and 1.14 Å from the Mg. Those two atoms are 2.67 Å apart. Of the host's other atoms, these have drawn together: N–N from 2.50 to 1.54 Å. Its largest moments, in μB, are 0.73 on N."}}, {"method": "HSE06", "charge": 0, "stable_for_fermi_levels_eV": [1.05, 3.0], "net_spin_μB": 0, "structure": "One Mg lies between the sites, with 4 N at 1.98 to 2.25 Å. One Mg lies between the sites, with 5 N at 1.94 to 2.44 Å and 2 B at 2.34 to 2.43 Å. A 3-fold site of B is empty, 1.10 Å from the Mg and 1.97 Å from the Mg. Those two atoms are 2.60 Å apart. Of the host's other atoms, these have drawn together: N–N from 2.50 to 1.54 Å.", "energy_eV": {"HSE06": -3527.01}, "of_which_Kumagai_Oba_correction_eV": 0, "nearest_atoms": ["Mg -0.13 -0.16 -1.14", "Mg 0.57 0.57 1.26", "N -1.68 -1.10 -0.34", "N 1.02 -1.17 0.18", "N 2.33 0.84 0.48", "N -0.17 1.72 -0.24"], "next_state_found": {"method": "HSE06", "higher_by_eV": {"HSE06": 0.21}, "net_spin_μB": 0, "structure": "One Mg lies between the sites, with 5 N at 1.94 to 2.43 Å and 2 B at 2.33 to 2.43 Å. One Mg lies between the sites, with 4 N at 1.98 to 2.25 Å. A 3-fold site of B is empty, 1.97 Å from the Mg and 1.08 Å from the Mg. Those two atoms are 2.63 Å apart. Of the host's other atoms, these have drawn together: N–N from 2.50 to 1.54 Å."}}, {"method": "HSE06", "charge": -1, "stable_for_fermi_levels_eV": null, "net_spin_μB": 1, "structure": "One Mg lies between the sites, with 4 N at 1.91 to 2.28 Å. One Mg lies 0.98 Å from a 3-fold site of B, with 4 N at 1.89 to 2.37 Å. A 3-fold site of B is empty, 1.12 Å from the Mg and 2.33 Å from the Mg. Those two atoms are 2.91 Å apart. Its largest moments, in μB, are 0.79 on N.", "energy_eV": {"HSE06": -3523.954}, "of_which_Kumagai_Oba_correction_eV": 0.182}, {"method": "HSE06", "charge": -2, "stable_for_fermi_levels_eV": [3.0, 5.55], "net_spin_μB": 0, "structure": "One N lies between the sites, with 2 B at 1.41 to 1.54 Å and 2 Mg at 1.95 to 2.00 Å. One Mg lies between the sites, with 4 N at 1.91 to 2.15 Å. One Mg lies 0.56 Å from a 3-fold site of B, with 3 N at 1.88 to 2.00 Å. A 3-fold site of B is empty, 2.01 Å from the N, 1.11 Å from the Mg and 2.07 Å from the Mg. A 3-fold site of N is empty, 1.26 Å from the N, 2.08 Å from the Mg and 1.10 Å from the Mg. The two empty sites are 1.45 Å apart.", "energy_eV": {"HSE06": -3521.017}, "of_which_Kumagai_Oba_correction_eV": 0.966, "nearest_atoms": ["N -0.40 0.68 0.83", "Mg -0.11 -1.24 0.66", "Mg 0.83 0.90 -0.72", "B -1.47 1.29 0.15", "B -0.21 0.63 2.36", "N -1.49 -1.68 -0.58", "N 1.31 -1.66 -0.60", "N 2.63 0.39 -0.87", "N 1.10 2.81 -0.61"]}], "search": {"charges_tried": [-4, -3, -2, -1, 0, 1, 2, 3, 4], "r2SCAN_relaxations_in_the_small_cell": 386, "r2SCAN_relaxations_in_the_main_cell": 62, "HSE06_relaxations": 43}, "host_crystal": {"lattice": "measured (Wyckoff, Crystal Structures, volume 1, 1963), with the atoms relaxed in r²SCAN", "primitive_cell_Å": ["2.5040 0.0000 0.0000", "-1.2520 2.1685 0.0000", "0.0000 0.0000 6.6610"], "atoms_Å": ["B 0.0000 1.4457 1.6652", "B 1.2520 0.7228 4.9958", "N 0.0000 1.4457 4.9958", "N 1.2520 0.7228 1.6652"], "static_permittivity_in_r2SCAN_xx_yy_zz": [6.2, 6.2, 3.1], "supercells": {"small": {"atoms": 96, "nearest_image_Å": 10}, "main": {"atoms": 168, "nearest_image_Å": 12.8, "matrix": [[-2, 3, -1], [-2, 3, 1], [5, 3, -1]], "k_point": [0.23, 0.27, 0.25]}, "large": {"atoms": 344, "nearest_image_Å": 15.9}}}, "notes_on_the_results": {"notes_with_values_in_HSE06_unless_they_name_another_method": ["Mg_B–Mg_B(+2) is metastable: in r²SCAN the same atoms are 0.82 eV lower as another defect, which isn't counted and wasn't itself searched. There: One Mg lies between the sites, with 4 N at 2.04 to 2.63 Å, 1 Mg at 2.51 Å and 1 B at 2.55 Å. One Mg lies between the sites, with 4 N at 2.04 to 2.58 Å, 1 Mg at 2.51 Å and 1 B at 2.54 Å. One N lies on a 3-fold site of B, with 2 N at 1.38 to 1.40 Å. A 3-fold site of B is empty, 1.28 Å from the Mg, 1.28 Å from the Mg and 2.51 Å from the N. A 3-fold site of N is empty, 1.74 Å from the Mg, 1.70 Å from the Mg and 1.49 Å from the N. The two empty sites are 1.45 Å apart. Its largest moments, in μB, are 0.59 on N, 0.59 on B, 0.17 on N and 0.12 on N.", "Mg_B–Mg_B(+2) has more bonds between the host's anions than at -2, so its further holes may be held by the rearranged host as much as by the defect.", "Mg_B–Mg_B(+1) has more bonds between the host's anions than at -2, so its further holes may be held by the rearranged host as much as by the defect.", "In r²SCAN, at some Fermi levels, the atoms of Mg_B–Mg_B are lower as another defect of charge +2, which isn't counted. There: One Mg lies between the sites, with 4 N at 2.04 to 2.63 Å, 1 Mg at 2.51 Å and 1 B at 2.55 Å. One Mg lies between the sites, with 4 N at 2.04 to 2.58 Å, 1 Mg at 2.51 Å and 1 B at 2.54 Å. One N lies on a 3-fold site of B, with 2 N at 1.38 to 1.40 Å. A 3-fold site of B is empty, 1.28 Å from the Mg, 1.28 Å from the Mg and 2.51 Å from the N. A 3-fold site of N is empty, 1.74 Å from the Mg, 1.70 Å from the Mg and 1.49 Å from the N. The two empty sites are 1.45 Å apart. Its largest moments, in μB, are 0.59 on N, 0.59 on B, 0.17 on N and 0.12 on N.", "Mg_B–Mg_B(+2) has a state in which atoms of the host have joined or left their sites to take the further holes, which isn't counted. It would lie under the less positive charges for a Fermi level below 1.12 eV. The state that is given lies 1.15 eV above it.", "Mg_B–Mg_B(+3) has a state in which atoms of the host have joined or left their sites to take the further holes, which isn't counted. It would lie under the less positive charges for a Fermi level below 0.76 eV."]}, "run_times": ["search of many r²SCAN relaxations, four at a time, in the small cell, 11 runs (96 atoms): 271 to 1,504 s each on 16 vCPUs (AMD EPYC).", "r²SCAN relaxation, in the main cell, 63 runs: 25 to 299 s each on 8 vCPUs (AMD EPYC, Intel Xeon).", "HSE06 band edges, in the primitive cell (4 atoms): 6 s on 32 vCPUs (AMD EPYC).", "r²SCAN band edges, in the primitive cell, 2 runs (4 atoms): 7 s each on 32 vCPUs (AMD EPYC).", "HSE06 relaxation, in the main cell, 44 runs: 5 to 15 s each on one H100.", "r²SCAN relaxation, in the large cell, 5 runs: 4 to 10 s each on one H100.", "PBE0 relaxation, in the main cell, 5 runs: 4 to 7 s each on one H100.", "PBE0 band edges, in the primitive cell (4 atoms): 7 s on 32 vCPUs (AMD EPYC)."]}